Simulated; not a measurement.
{"material": "amorphous Zr₆₃Hf₂₅Ba₁₂ oxide", "family": "amorphous high-κ oxides", "design": {"base": "Zr", "second": "Hf", "second_percent": 25, "third": "Ba", "third_percent": 12, "fourth": null, "fourth_percent": 0, "nitrogen": 0}, "nominal_atomic_percent": {"Ba": 4.17, "Hf": 8.68, "O": 65.28, "Zr": 21.88}, "method": "One cell of this glass, which learned potentials quenched from the melt and DFT then relaxed. One cell's values scatter about the glass's. Springs kept the hot anions from pairing. So fast a quench leaves more disorder than a real glass has, and the composition may really crystallise or unmix. VASP then calculated the cells in r²SCAN+rVV10 at one k-point, without spin. A cell counts as relaxed if no force is over 0.15 eV/Å. A learned potential proposes how the ions follow a strain or a field, and directions in which it slides are pinned. That can leave one cell's modulus a fifth too high. The moduli are Voigt's averages, an upper bound. Neighbours are counted within 1.32 times the cation's usual distance to its three nearest anions, and their means are over the cations. The mean bond length averages each kind of bond's median. The formation energy is from the elements' crystals and molecules, whose runs had their own cutoff and k-meshes, with no correction. The electrons' responses are plain r²SCAN's. The spectrum is of independent electrons on a finer mesh, with the empty bands raised by HSE06's shift. Tauc's line is fitted where α is 30,000 to 200,000 per cm, and no gap is given where it ends well below the cells' lowest transitions. The index is at 633 nm, from ε∞ in a finite field, with that spectrum's dispersion.", "check_against_measurements": {"summary": "Against measurements on dense films and bulk glasses of oxides and oxynitrides, this method's mean error, and its root-mean-square error in a change, were: density 1% low and 5% (45 cases); Young's modulus 18% low and 21% (29 cases); index 1% high and 3% (34 cases); dielectric constant κ 3% low and 37% (76 cases); Tauc gap 13% low and 23% (31 cases, and 1 with no value). Over amorphous materials of all sorts, they were 1% high and 2% for 50 bond lengths, and 1% high and 13% for 53 coordination numbers. No formation energy or thermal conductivity was compared.", "properties": {"density": {"bar": "met", "least_change_taken_as_resolved": "12%"}, "Young's modulus": {"bar": "missed, with an error in a change of 21% (23% among films), against a bar of 11% and 64% for predicting no change", "least_change_taken_as_resolved": "26%"}, "refractive index": {"bar": "missed, with an error in a change of 4.1% among films, against a bar of 3.5% and 19% for predicting no change", "least_change_taken_as_resolved": "7%"}, "dielectric constant κ": {"bar": "missed, with an error in a change of 37% (45% among films), against a bar of 15% and 90% for predicting no change", "least_change_taken_as_resolved": "57%"}, "Tauc gap": {"bar": "missed, with an error in a change of 23%, against a bar of 9% and 39% for predicting no change", "least_change_taken_as_resolved": "26%"}, "mean bond length": {"bar": "missed, with an error in a change of 2.7% among films, against a bar of 2% and 22% for predicting no change", "least_change_taken_as_resolved": "4%"}, "mean coordination number": {"bar": "missed, with an error in a change of 13% (15% among films), against a bar of 10% and 69% for predicting no change", "least_change_taken_as_resolved": "17%"}}}, "known_limit": "In the comparison with measurements, five of nine films with much La or Zr had a calculated κ of 1.6 to 1.8 times the measured one, though two of LaLuO₃ had a third too little. So a rise in κ that comes from adding either may not be real.", "atoms_in_the_cell": {"Ba": 4, "Hf": 9, "O": 66, "Zr": 22}, "density_g_per_cm3": 6.336, "youngs_modulus_gpa": 123.062, "mean_coordination": 6.514, "mean_bond_length_angstrom": 2.221, "formation_energy_ev_per_atom": -3.632, "static_dielectric_constant": 19.483, "refractive_index": 2.098, "tauc_gap_ev": 5.15, "bulk_modulus_gpa": 114.347, "shear_modulus_gpa": 46.592, "electronic_dielectric_constant": 4.263, "hse06_gap_between_levels_at_gamma_ev": 5.109, "failures": [], "structure_from_the_learned_potential": {"cubic_cell_side_angstrom": 11.111, "positions_angstrom": {"Ba": [[9.845, 7.544, 6.935], [2.522, 9.242, 9.422], [4.652, 3.942, 4.899], [1.046, 4.887, 8.624]], "Hf": [[3.914, 6.559, 7.338], [5.435, 4.422, 9.222], [10.59, 0.737, 8.307], [3.635, 1.02, 0.942], [8.865, 8.988, 2.899], [7.066, 8.752, 9.286], [1.105, 5.73, 4.725], [5.005, 6.94, 11.043], [1.575, 2.658, 2.977]], "O": [[5.325, 4.899, 0.2], [1.016, 8.138, 5.513], [5.302, 2.434, 8.812], [2.453, 10.437, 4.983], [10.918, 2.636, 7.031], [0.51, 6.0, 2.775], [9.595, 8.871, 4.786], [10.943, 10.224, 9.437], [4.72, 7.026, 5.488], [6.394, 0.458, 7.469], [3.927, 6.606, 9.33], [8.806, 2.766, 4.83], [2.0, 2.683, 0.775], [3.387, 3.897, 9.779], [3.971, 8.655, 0.674], [3.482, 8.573, 7.106], [8.836, 0.702, 7.417], [7.937, 10.467, 9.737], [6.606, 6.351, 9.628], [8.262, 1.976, 1.807], [9.345, 5.077, 8.217], [2.564, 2.97, 7.163], [2.055, 0.539, 2.093], [0.438, 0.033, 6.597], [4.892, 0.026, 2.165], [8.834, 7.688, 9.343], [6.472, 8.42, 0.113], [3.376, 0.51, 10.236], [1.202, 9.079, 3.06], [10.838, 3.271, 2.198], [10.081, 6.566, 0.089], [2.318, 5.875, 6.472], [1.011, 1.916, 9.377], [3.287, 0.459, 7.426], [6.941, 8.521, 3.495], [7.511, 10.248, 1.811], [0.575, 7.462, 8.935], [1.208, 8.672, 0.517], [10.465, 0.843, 1.049], [5.544, 6.939, 1.998], [2.686, 6.806, 3.822], [3.04, 6.219, 0.775], [5.601, 1.342, 4.947], [8.954, 6.95, 2.545], [9.763, 9.402, 0.93], [1.33, 3.748, 4.734], [6.383, 4.105, 2.807], [5.169, 5.016, 7.359], [5.179, 9.413, 9.014], [7.039, 8.454, 7.201], [10.29, 10.572, 3.124], [3.938, 9.0, 3.209], [8.109, 4.952, 1.086], [10.389, 4.229, 10.805], [7.638, 2.963, 7.186], [10.434, 5.407, 5.66], [8.309, 0.276, 4.366], [6.873, 1.381, 10.907], [3.011, 1.802, 4.371], [7.321, 3.76, 9.923], [9.423, 1.657, 9.867], [3.021, 4.042, 2.749], [5.115, 9.746, 5.348], [0.351, 1.393, 4.218], [7.233, 6.155, 4.818], [4.774, 2.613, 1.06]], "Zr": [[8.565, 5.58, 9.986], [7.393, 1.645, 8.898], [6.832, 3.205, 0.979], [10.175, 5.338, 1.638], [6.471, 7.91, 5.385], [7.103, 5.975, 2.804], [2.553, 7.791, 2.006], [9.528, 1.53, 3.363], [0.509, 10.274, 1.58], [4.846, 10.33, 7.304], [1.571, 1.743, 5.949], [11.09, 2.437, 11.07], [7.454, 1.293, 5.812], [10.571, 8.334, 10.267], [4.18, 0.131, 4.116], [9.436, 3.83, 6.507], [3.445, 4.25, 0.83], [0.295, 9.923, 4.833], [3.064, 8.424, 5.057], [3.266, 2.026, 8.804], [8.48, 0.22, 0.409], [5.689, 9.167, 1.896]]}}, "structure_relaxed_by_dft": {"cubic_cell_side_angstrom": 11.1, "positions_angstrom": {"Ba": [[9.858, 7.55, 6.941], [2.519, 9.273, 9.368], [4.64, 3.925, 4.871], [1.064, 4.854, 8.624]], "Hf": [[3.92, 6.514, 7.3], [5.394, 4.441, 9.2], [10.581, 0.753, 8.307], [3.626, 1.034, 0.981], [8.869, 8.98, 2.896], [7.093, 8.682, 9.332], [1.094, 5.778, 4.699], [5.002, 6.956, 11.017], [1.555, 2.668, 2.94]], "O": [[5.323, 4.914, 0.189], [1.012, 8.092, 5.49], [5.302, 2.44, 8.798], [2.445, 10.386, 4.999], [10.862, 2.723, 7.023], [0.532, 6.031, 2.74], [9.565, 8.865, 4.795], [10.912, 10.2, 9.386], [4.752, 7.001, 5.466], [6.391, 0.465, 7.48], [3.967, 6.451, 9.29], [8.779, 2.781, 4.801], [1.992, 2.674, 0.782], [3.384, 3.841, 9.785], [3.984, 8.663, 0.658], [3.505, 8.512, 7.101], [8.821, 0.747, 7.416], [7.928, 10.429, 9.748], [6.613, 6.386, 9.621], [8.25, 2.011, 1.78], [9.332, 5.097, 8.194], [2.592, 2.903, 7.154], [2.031, 0.545, 2.111], [0.429, 0.112, 6.571], [4.876, 0.041, 2.207], [8.862, 7.658, 9.334], [6.524, 8.384, 0.18], [3.358, 0.494, 10.287], [1.195, 9.057, 3.058], [10.814, 3.29, 2.16], [10.093, 6.558, 0.09], [2.318, 5.829, 6.436], [0.999, 1.892, 9.36], [3.444, 0.304, 7.56], [6.943, 8.45, 3.46], [7.513, 10.261, 1.835], [0.611, 7.441, 8.936], [1.225, 8.688, 0.505], [10.444, 0.836, 1.057], [5.484, 6.928, 1.995], [2.7, 6.793, 3.814], [3.028, 6.228, 0.738], [5.579, 1.352, 4.966], [8.972, 6.937, 2.557], [9.764, 9.376, 0.941], [1.28, 3.769, 4.718], [6.37, 4.137, 2.8], [5.195, 4.986, 7.315], [5.175, 9.247, 9.096], [6.98, 8.503, 7.22], [10.29, 10.556, 3.143], [3.927, 8.992, 3.199], [8.089, 4.98, 1.076], [10.354, 4.228, 10.766], [7.607, 2.993, 7.17], [10.404, 5.455, 5.615], [8.276, 0.277, 4.365], [6.845, 1.386, 10.888], [2.961, 1.809, 4.355], [7.298, 3.777, 9.906], [9.414, 1.657, 9.871], [2.99, 4.061, 2.738], [5.129, 9.708, 5.334], [0.305, 1.433, 4.158], [7.277, 6.14, 4.828], [4.771, 2.629, 1.08]], "Zr": [[8.57, 5.57, 9.979], [7.378, 1.683, 8.889], [6.807, 3.226, 0.968], [10.161, 5.338, 1.64], [6.502, 7.896, 5.377], [7.091, 6.006, 2.793], [2.559, 7.78, 1.991], [9.478, 1.524, 3.346], [0.51, 10.27, 1.588], [4.976, 10.18, 7.348], [1.424, 1.905, 5.894], [11.057, 2.435, 11.061], [7.441, 1.308, 5.822], [10.594, 8.318, 10.276], [4.155, 0.143, 4.162], [9.362, 3.904, 6.467], [3.442, 4.257, 0.812], [0.316, 9.91, 4.836], [3.088, 8.402, 5.043], [3.302, 1.945, 8.782], [8.455, 0.224, 0.398], [5.675, 9.172, 1.906]]}}, "run_times": ["melt and quench on the learned potential PET-MAD-S 1.6 (with VASP's single points, to correct its pressure), 6 runs (100 to 101 atoms): 8,029 to 9,887 s each on 4 vCPUs (AMD EPYC).", "r²SCAN+rVV10 relaxation in VASP, 6 runs (100 to 101 atoms): 468 to 1,598 s each on 16 vCPUs (AMD EPYC, Intel Xeon).", "r²SCAN response to a field in VASP, 4 runs (100 to 101 atoms): 1,414 to 2,466 s each on 16 vCPUs (AMD EPYC, Intel Xeon).", "r²SCAN+rVV10 force constants in VASP, 4 runs (100 to 101 atoms): 752 to 1,263 s each on 16 vCPUs (AMD EPYC, Intel Xeon).", "r²SCAN+rVV10 elastic constants in VASP, 6 runs (100 to 101 atoms): 864 to 2,428 s each on 16 vCPUs (AMD EPYC, Intel Xeon).", "HSE06 levels in VASP, 4 runs (100 to 101 atoms): 285 to 498 s each on 16 vCPUs (AMD EPYC, Intel Xeon).", "r²SCAN optical spectrum in VASP, 4 runs (100 to 101 atoms): 747 to 1,215 s each on 16 vCPUs (AMD EPYC, Intel Xeon)."]}